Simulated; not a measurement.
{"formula": "GdMnO3", "space_group": "Pnma", "property": "sound speeds, the Debye temperature, and rough estimates of the thermal conductivity", "method": {"name": "Christoffel's equation for sound, starting from the crystal as relaxed in PBE", "program": "dft", "run_in": "PBE", "by_quantity": ["Debye temperature, longitudinal speed of sound, transverse speed of sound: PBE, from the elastic constants"], "in_general": "The elastic constants, from strained cells in the ground state's own method, give the speeds and the Debye temperature. Cahill's model gives the conductivity of a glass, and Slack's formula a rough one for the crystal, with no scattering calculated and the anharmonicity guessed from Poisson's ratio. In our test on 51 measured crystals, with r²SCAN's elastic constants, Slack's was typically off by a factor of 2.6, either way. The ground state's own program gives the stresses. Our own scripts fit the elastic constants to them, and apply the published formulas."}, "structure": {"cell": {"a": 5.956, "b": 7.419, "c": 5.345}, "sites": [["Gd", "4c", 0.0855, 0.25, 0.4815], ["Mn", "4a", 0, 0, 0], ["O", "4c", 0.468, 0.25, 0.6065], ["O", "8d", 0.1708, 0.5512, 0.7052]], "relaxed_in": "PBE", "starting_structure": "a measured one from the Crystallography Open Database"}, "values": {"longitudinal_sound_speed_of_a_polycrystal_in_km/s": 5.53, "shear_sound_speed_of_a_polycrystal_in_km/s": 2.98, "Debye_mean_of_the_sound_speeds_in_km/s": 3.3, "highest_sound_speed_in_any_direction_in_km/s": 6.23, "lowest_sound_speed_in_any_direction_in_km/s": 2.41, "acoustic_impedance_of_a_polycrystal_in_MRayl": 40.5, "Debye_temperature_from_the_elastic_constants_in_K": 431, "least_lattice_thermal_conductivity_at_300_K_by_Cahill's_model_in_W/(m_K)": 1.07, "lattice_thermal_conductivity_at_300_K_by_Slack's_formula_in_W/(m_K)": 4.4}, "notes_on_the_results": {"notes": ["Sound, from the elastic constants by the DFT code's PBE: in a polycrystal 5.53 km/s lengthwise and 2.98 in shear, from a bulk modulus of 137 GPa, a shear modulus of 64.9 GPa and a density of 7.32 g/cm³. Its acoustic impedance is 40.5 MRayl.", "The three waves' speeds in km/s are 4.66, 3.38 and 2.81 along a; 6.22, 3.38 and 3.30 along b; 5.54, 3.30 and 2.81 along c. Over all directions they range from 2.41 to 6.23.", "Debye temperature: 431 K, from a mean speed of 3.30 km/s, which is over the single crystal's directions and weights the slowest waves most.", "Cahill's model gives 1.07 W/(m K) at 300 K for the conductivity that its lattice would have as a glass, which is roughly the least that it could have.", "Slack's formula gives 4.4 W/(m K) at 300 K, for 20 atoms in the primitive cell and a Grüneisen parameter of 1.75, which is only guessed from Poisson's ratio, 0.30. No scattering of phonons was calculated."]}, "run_times": {"this_calculation": ["PBE relaxation in a fixed cell for the elastic constants, 9 runs (40 atoms, 120 k-points, spin-polarised): from 1.8 min (2 steps) to 11 min (5 steps) on 16 vCPUs, summing to 53 min."]}}